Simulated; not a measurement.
{"formula": "TaZnGa2", "space_group": "I-4m2", "property": "Bader charges", "method": {"name": "r²SCAN, with Bader's analysis of the density", "program": "our DFT code", "known_error": "In our tests on over 100 crystals, our DFT code's and VASP's mean charges of an element differed by 0.01 e in the median, and by about 0.3 e at most, in perchlorates, where our DFT code's match a calculation with all the electrons."}, "notes": ["Sites are numbered by element in the order of the structure's list, and are given only where an element's atoms differ by 0.05 e or more.", "A Bader charge is not an oxidation state: in a salt it's usually smaller, and in an alloy it also counts how the atoms share the space.", "Our own script averages the atoms' charges, and gives any maximum of the density on a bond between two like atoms of a non-metal or metalloid to those atoms.", "Electrons between the atoms, as in an electride, count as an atom's unless the density has a maximum there.", "The values leave out spin–orbit coupling."], "values": {"mean_charges_e": {"Ta": 0.78, "Zn": -0.12, "Ga": -0.33}, "charges_of_unlike_sites_e": {"Ga1": -0.42, "Ga2": -0.25}, "mean_basin_volumes_Å3": {"Ta": 16.2, "Zn": 14.0, "Ga": 15.8}}, "structure": {"cell": {"a": 3.731, "c": 8.886}, "sites": [["Ta", "2a", 0, 0, 0], ["Zn", "2c", 0, 0.5, 0.25], ["Ga", "2b", 0, 0, 0.5], ["Ga", "2d", 0, 0.5, 0.75]], "relaxed_in": "r²SCAN", "starting_structure": "a calculated one from the Alexandria database"}, "ground_state": {"method": "r²SCAN", "program": "our DFT code", "energy_above_hull_meV_per_atom": 40, "magnetic_order": "none"}, "run_times": {"this_property": ["Our DFT code, r²SCAN single point with Bader charges (4 atoms, 3,888 k-points): 36 s on 4 vCPUs (AMD EPYC)."]}}